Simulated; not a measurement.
{"formula": "Ga2TiF8", "space_group": "C2/m", "property": "relaxed structure and formation energy", "method": {"name": "r²SCAN", "program": "dft", "known_error": "On oxides and halides in our tests, it missed measured formation enthalpies by 0.07 eV per atom and volumes by 1% on average. Its competing phases and elements may have used any of our builds. Put on one zero, their energies agreed within 0.13 meV per atom in nine of ten, but about one magnetic run in fifty ended in another state."}, "notes": ["A learned potential took the relaxation's first steps, and DFT finished it. No distortion of lower symmetry was looked for, except any that an order of spins or orbitals brings, so the crystal may be unstable against one.", "The hull is built from a list of measured and predicted phases of these elements, in the same method. Most of those were relaxed by a learned potential and then loosely by DFT, which in a few left the potential's cell as it was.", "In our tests the cohesive energies of 22 transition metals missed by 0.4 eV per atom on average, and a compound carries its elements' errors in proportion.", "A label such as F1 counts that element's sites, in the structure's order.", "The formation energy is relative to α-Ga, ω-Ti (lower in r²SCAN than its usual form) and F₂ molecules.", "Our list of phases has no other structure of this formula, so none was compared.", "The gap of a halide in r²SCAN is typically 25 to 35% too narrow, by our tests."], "values": {"formation_energy_eV_per_atom": -3.029, "energy_above_hull_meV_per_atom": 58, "cohesive_energy_eV_per_atom": 4.61, "band_gap_eV": 2.26, "gap_is_direct": true, "least_direct_gap_eV": 2.26, "density_g_per_cm3": 3.86, "volume_Å3_per_atom": 13.26, "magnetic_order": "none", "dimensions_of_bonding": 3, "is_polar": false, "nearest_neighbours_Å": {"Ga–F": 1.86, "Ti–F": 1.88}, "neighbours": {"Ga": "5 F (1 at 1.86, 1 at 2.00 and 3 at 2.07 Å) and 1 Ga at 2.40 Å", "Ti": "6 F at 1.88 Å [TiF₆ octahedron]", "F1": "1 Ti at 1.88 Å and 1 Ga at 2.07 Å (Ti–F–Ga 171°)", "F2": "2 Ga at 1.86 and 2.00 Å (104° apart)", "F3": "1 Ti at 1.88 Å and 1 Ga at 2.07 Å (Ti–F–Ga 133°)"}, "shortest_distances_of_other_pairs_Å": {"Ga–Ti": 3.62}, "lowest_mixture_of_other_formulas": [{"formula": "GaF3", "space_group": "R-3c", "share_of_atoms": 0.606, "formation_energy_eV_per_atom": -2.903, "structure_is_from": "the Materials Project"}, {"formula": "TiF3", "space_group": "C2/c", "share_of_atoms": 0.364, "formation_energy_eV_per_atom": -3.65, "structure_is_from": "the Materials Project"}, {"formula": "Ga", "share_of_atoms": 0.03}], "energy_above_that_mixture_meV_per_atom": 58}, "structure": {"cell": {"a": 8.352, "b": 6.84, "c": 5.113, "beta": 92.48}, "sites": [["Ga", "4i", 0.4449, 0, 0.7793], ["Ti", "2a", 0, 0, 0], ["F", "4i", 0.2053, 0, 0.8651], ["F", "4i", 0.3608, 0, 0.4357], ["F", "8j", 0.0646, 0.1972, 0.2375]], "relaxed_in": "r²SCAN", "before_relaxation": {"source": "a calculated one from the Alexandria database", "space_group": "C2/m", "cell": {"a": 8.476, "b": 6.955, "c": 5.18, "beta": 93.14}, "sites": [["Ga", "4i", 0.4439, 0, 0.7786], ["Ti", "2a", 0, 0, 0], ["F", "4i", 0.2043, 0, 0.8673], ["F", "4i", 0.3601, 0, 0.4337], ["F", "8j", 0.0648, 0.1967, 0.2367]]}}, "notes_on_the_results": {"notes": ["Through its 5 F, Ga shares an edge with 1 Ga, and corners with 3 Ti. Through its 6 F, Ti shares corners with 6 Ga.", "No moments survive from a start with parallel spins.", "The band gap is direct, at the zone-boundary point k = (0.5, 0.5, −0.5). Here k is in the reciprocal axes of the conventional cell."]}, "run_times": {"relaxation_and_ground_state": ["The learned potential PET-MAD, first guess at the structure, which DFT may not use (11 atoms): 15 s on 4 vCPUs (AMD EPYC).", "r²SCAN single point, 2 runs (11 atoms): 18 s (72 k-points, spin-polarised) and 29 s (288 k-points) on 4 vCPUs (Intel Xeon).", "r²SCAN relaxation (11 atoms, 72 k-points, 6 steps): 20 s on 4 vCPUs (Intel Xeon).", "r²SCAN single point with band energies (11 atoms, 72 k-points, bands at 129 k-points): 11 s on 16 vCPUs (Intel Xeon).", "r²SCAN single point with band energies (11 atoms, 72 k-points, bands at 24 k-points): 15 s on 4 vCPUs (Intel Xeon).", "Together these used 9.4 vCPU-minutes."]}}